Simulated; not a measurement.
{"formula": "CuNiV4O12", "space_group": "C2", "property": "electric field gradients and quadrupole couplings", "method": {"name": "r²SCAN+U (U = 3 eV on Cu, 2.4 eV on Ni and 1 eV on V)", "program": "our DFT code", "known_error": "In our tests on 74 crystals, none a known magnet or with a U, 83 quadrupole couplings lay typically 10% from the measured ones, but small ones can be far off, and in four salts with nearly degenerate d orbitals Fe's Mössbauer splittings were mostly 1.6 to 3 times too large."}, "notes": ["The gradients are for atoms at rest. Vzz is the tensor's principal value of largest size. A coupling is the size of eQVzz/h, for the isotope's tabulated quadrupole moment Q (Stone, IAEA, INDC(NDS)-0833, 2021). A site's number counts its element's sites in the structure's order.", "The gradient at Ni is less sure than the known error says. In our repeats of gradients over 0.3 × 10²¹ V/m² that passed our other checks, our DFT code's and VASP's sizes differed by over a quarter at 17 of 48 sites of Ni and 12 of 44 of Ir, against 4% of all others.", "The gradients are those of the magnetic state, whose order, uneven filling of the orbitals or slight distortion can give a site a gradient or an asymmetry that the structure's symmetry forbids. Where it makes a site's atoms differ, the largest is given. An NQR line leaves out the hyperfine field of that order, which would split it.", "The remaining notes are on the crystal's structure and ground state.", "In our tests on ten oxides and oxychlorides of divalent Cu, the gap in r²SCAN with a U missed measured ones by 0.4 eV on average, and was from 1.0 too narrow to 0.4 too wide.", "r²SCAN+U can choose the wrong magnetic order, or give one to a crystal that really has none.", "Where Cu is beyond divalent, the gap and the moments can be false: r²SCAN with a U gave both to LaCuO₃, whose films are paramagnetic metals (Wang et al., arXiv:2504.07369, 2025)."], "caution": "Some of these results are doubtful; see the notes after them.", "structure": {"cell": {"a": 9.777, "b": 8.771, "c": 5.823, "beta": 109.46}, "sites": [["Cu", "2a", 0, -0.0022, 0], ["Ni", "2b", 0, 0.8359, 0.5], ["V", "4c", 0.1997, 0.5063, 0.4836], ["V", "4c", 0.2051, 0.3233, 0.9919], ["O", "4c", 0.1107, 0.8375, 0.8905], ["O", "4c", 0.1205, 0.0027, 0.4224], ["O", "4c", 0.1352, 0.4246, 0.1878], ["O", "4c", 0.1421, 0.4015, 0.6978], ["O", "4c", 0.1436, 0.6838, 0.4709], ["O", "4c", 0.148, 0.1453, 0.9825]], "relaxed_in": "r²SCAN+U (U = 3 eV on Cu, 2.4 eV on Ni and 1 eV on V)", "starting_structure": "a calculated one from the Materials Project"}, "values": {"sites": {"Cu": {"Vzz_1e21_V_per_m2": -21.7, "asymmetry": 0.07, "Vzz_axis": "at 82° to its shortest bond (to O)", "isotope": "63Cu", "quadrupole_coupling_size_MHz": 116, "highest_NQR_line_MHz": 57.8}, "Ni": {"Vzz_1e21_V_per_m2": 6.0, "asymmetry": 0.04, "isotope": "61Ni", "quadrupole_coupling_size_MHz": 23.5, "highest_NQR_line_MHz": 11.7}, "V1": {"Vzz_1e21_V_per_m2": -3.51, "asymmetry": 0.35, "isotope": "51V", "quadrupole_coupling_size_MHz": 4.41, "highest_NQR_line_MHz": 0.934}, "V2": {"Vzz_1e21_V_per_m2": -3.66, "asymmetry": 0.56, "isotope": "51V", "quadrupole_coupling_size_MHz": 4.6, "highest_NQR_line_MHz": 0.953}, "O1": {"Vzz_1e21_V_per_m2": -5.12, "asymmetry": 0.36, "isotope": "17O", "quadrupole_coupling_size_MHz": 3.17, "highest_NQR_line_MHz": 0.929}, "O2": {"Vzz_1e21_V_per_m2": -4.32, "asymmetry": 0.24, "isotope": "17O", "quadrupole_coupling_size_MHz": 2.67, "highest_NQR_line_MHz": 0.793}, "O3": {"Vzz_1e21_V_per_m2": 3.9, "asymmetry": 0.1, "isotope": "17O", "quadrupole_coupling_size_MHz": 2.41, "highest_NQR_line_MHz": 0.722}, "O4": {"Vzz_1e21_V_per_m2": 4.0, "asymmetry": 0.19, "isotope": "17O", "quadrupole_coupling_size_MHz": 2.47, "highest_NQR_line_MHz": 0.737}, "O5": {"Vzz_1e21_V_per_m2": 3.43, "asymmetry": 0.99, "isotope": "17O", "quadrupole_coupling_size_MHz": 2.12, "highest_NQR_line_MHz": 0.563}, "O6": {"Vzz_1e21_V_per_m2": 4.41, "asymmetry": 0.43, "isotope": "17O", "quadrupole_coupling_size_MHz": 2.73, "highest_NQR_line_MHz": 0.792}}}, "ground_state": {"method": "r²SCAN+U", "program": "our DFT code", "energy_above_hull_meV_per_atom": 8, "magnetic_order": "ferromagnetic", "kind_of_order_is_decided_in_this_method": false}, "notes_on_the_results": {"notes": ["By Löwdin's projections, Cu's d orbitals hold 9.19 electrons, and dxy + dx²−y² − (dxz + dyz)/2 − dz² is −0.71, with z along the axis of Vzz. These counts move charge from anions to cations, so they compare only between sites with like neighbours, and to about 0.03 electron. A positive imbalance makes Vzz more positive, but uneven p orbitals, which aren't counted, often outweigh it.", "Where the asymmetry is near 1, Vzz's sign and axis say little.", "The remaining notes are on the crystal's structure and ground state.", "The magnetic order is undecided, since the lowest states are too close to rank with confidence.", "The electrons with a U may settle in several states, and this is the lowest that a search found in this cell."]}, "run_times": {"this_property": ["Our DFT code, r²SCAN+U single point with electric field gradients (18 atoms, 240 k-points, spin-polarised): 68 s on 16 vCPUs (AMD EPYC).", "Our DFT code, r²SCAN+U single point (18 atoms, 240 k-points, spin-polarised): 75 s on 16 vCPUs (AMD EPYC).", "Together these used 38 vCPU-minutes."]}}